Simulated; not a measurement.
{"formula": "CdIn4P4Se", "space_group": "R3m", "property": "relaxed structure and formation energy", "method": {"name": "r²SCAN+rVV10", "program": "dft", "known_error": "On compounds with a large volume per atom in our tests, it missed measured formation enthalpies by 0.06 eV per atom and volumes by 1.7% on average. Its competing phases and elements may have used any of our builds. Put on one zero, their energies agreed within 0.13 meV per atom in nine of ten, but about one magnetic run in fifty ended in another state."}, "notes": ["A learned potential took the relaxation's first steps, and DFT finished it. No distortion of lower symmetry was looked for, except any that an order of spins or orbitals brings, so the crystal may be unstable against one.", "The hull is built from a list of measured and predicted phases of these elements, in the same method. Most of those were relaxed by a learned potential and then loosely by DFT, which in a few left the potential's cell as it was.", "A label such as In1 counts that element's sites, in the structure's order.", "Our list of phases has no other structure of this formula, so none was compared."], "caution": "Some of these results are doubtful; see the notes after them.", "values": {"formation_energy_eV_per_atom": -0.416, "energy_above_hull_meV_per_atom": 11, "cohesive_energy_eV_per_atom": 3.3, "band_gap_eV": 0.89, "gap_is_direct": true, "least_direct_gap_eV": 0.89, "density_g_per_cm3": 4.94, "volume_Å3_per_atom": 26.01, "magnetic_order": "none", "dimensions_of_bonding": 3, "is_polar": true, "nearest_neighbours_Å": {"Cd–P": 2.5, "In–P": 2.54, "In–Se": 2.61}, "neighbours": {"Cd": "1 P at 2.50 Å and 3 Se at 2.66 Å [CdPSe₃ tetrahedron, angles 104 to 115°]", "In1, In2 and In4": "4 P at 2.55 to 2.57 Å [InP₄ tetrahedron]", "In3": "3 P at 2.54 Å and 1 Se at 2.61 Å [InP₃Se tetrahedron]", "P1": "1 Cd at 2.50 Å and 3 In at 2.55 Å", "P2, P3 and P4": "4 In at 2.54 to 2.57 Å", "Se": "1 In at 2.61 Å and 3 Cd at 2.66 Å"}, "lowest_mixture_of_other_formulas": [{"formula": "InP", "space_group": "F-43m", "share_of_atoms": 0.8, "formation_energy_eV_per_atom": -0.353, "structure_is_from": "the Materials Project"}, {"formula": "CdSe", "space_group": "P6_3mc", "share_of_atoms": 0.2, "formation_energy_eV_per_atom": -0.726, "structure_is_from": "the Materials Project"}], "energy_above_that_mixture_meV_per_atom": 11}, "structure": {"cell": {"a": 4.178, "c": 51.618}, "sites": [["Cd", "3a", 0, 0, 0], ["In", "3a", 0, 0, 0.1957], ["In", "3a", 0, 0, 0.3977], ["In", "3a", 0, 0, 0.5945], ["In", "3a", 0, 0, 0.7967], ["P", "3a", 0, 0, 0.0484], ["P", "3a", 0, 0, 0.2455], ["P", "3a", 0, 0, 0.4475], ["P", "3a", 0, 0, 0.8464], ["Se", "3a", 0, 0, 0.645]], "relaxed_in": "r²SCAN+rVV10", "before_relaxation": {"source": "a calculated one, made by putting other elements into a structure from the Materials Project or the Crystallography Open Database and relaxing it with the learned potential PET-OMat", "space_group": "R3m", "cell": {"a": 4.241, "c": 52.138}, "sites": [["Cd", "3a", 0, 0, 0], ["In", "3a", 0, 0, 0.1957], ["In", "3a", 0, 0, 0.3977], ["In", "3a", 0, 0, 0.5944], ["In", "3a", 0, 0, 0.7966], ["P", "3a", 0, 0, 0.0485], ["P", "3a", 0, 0, 0.2456], ["P", "3a", 0, 0, 0.4475], ["P", "3a", 0, 0, 0.8465], ["Se", "3a", 0, 0, 0.6451]]}}, "notes_on_the_results": {"notes": ["Through its 1 P and 3 Se, Cd shares corners with 6 Cd (Cd–Se–Cd 104°) and 6 In. Through their 4 P, In1 and In4 each share corners with 12 In (In–P–In 108 to 110°). Through its 4 P, In2 shares corners with 3 Cd and 9 In (In–P–In 109 to 110°). Through its 3 P and 1 Se, In3 shares corners with 3 Cd and 9 In (In–P–In 108 to 110°).", "The formation energy is relative to hcp Cd, fcc In, black P (measured enthalpies usually start from red P or else from white P, which lies higher) and trigonal Se.", "No moments survive from a start with parallel spins.", "The band gap is direct, at Γ.", "At its size, the gap in r²SCAN+rVV10 is typically 20 to 40% too narrow, by our tests, and can be under half the real one."]}, "run_times": {"relaxation_and_ground_state": ["r²SCAN+rVV10 single point, 3 runs (10 atoms): from 9 s (49 k-points, spin-polarised) to 14 s (200 k-points) on 4 vCPUs (AMD EPYC), summing to 33 s.", "r²SCAN+rVV10 relaxation (10 atoms, 100 k-points, 5 steps): 8 s on 16 vCPUs (AMD EPYC).", "r²SCAN+rVV10 single point with band energies (10 atoms, 121 k-points, bands at 72 k-points): 9 s on 16 vCPUs (AMD EPYC).", "r²SCAN+rVV10 single point with band energies (10 atoms, 121 k-points, bands at 3 k-points): 7 s on 4 vCPUs (AMD EPYC).", "Together these used 7.2 vCPU-minutes."]}}